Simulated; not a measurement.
{"formula": "CaTiO3", "space_group": "Pm-3m", "property": "relaxed structure and ground state", "method": {"name": "rVV10", "program": "VASP 6.6.1", "in_general": "The crystal is relaxed with density functional theory in VASP, a plane-wave PAW code, using rVV10, a nonlocal van der Waals functional, with spin. DFT starts from a learned potential's guess (PET-MAD or PET-OMat) where that lies near the starting structure, and from the starting structure too where the guess goes far. A few collinear magnetic orders are tried wherever a moment survives, and the relaxation keeps the starting symmetry unless such an order lowers it. All this is at 0 K, for perfectly ordered crystals, without zero-point energy, spin–orbit coupling or a Hubbard U. VASP gives the energies, forces and stresses, and our own optimiser moves the atoms and the cell, with the stress corrected for the finite cutoff."}, "structure": {"cell": {"a": 3.89}, "sites": [["Ca", "1a", 0, 0, 0], ["Ti", "1b", 0.5, 0.5, 0.5], ["O", "3c", 0, 0.5, 0.5]], "relaxed_in": "rVV10", "starting_structure": "a calculated one from the Materials Project", "before_relaxation": {"space_group": "Pm-3m", "cell": {"a": 3.889}, "sites": [["Ca", "1a", 0, 0, 0], ["Ti", "1b", 0.5, 0.5, 0.5], ["O", "3c", 0, 0.5, 0.5]]}}, "values": {"volume_Å3_per_atom": 11.77, "density_g_per_cm3": 3.84, "formation_energy_eV_per_atom": -3.312, "band_gap_eV": 1.86, "least_direct_gap_eV": 2.33, "magnetic_order": "none"}, "notes_on_the_results": {"notes": ["Relaxed CaTiO₃: space group Pm-3m, 5 atoms in the primitive cell, 11.77 Å³ per atom, 3.84 g/cm³", "Neighbours: Ca has 12 O at 2.75 Å [CaO₁₂ cuboctahedron]. Ti has 6 O at 1.94 Å [TiO₆ octahedron]. O has 2 Ti at 1.94 Å (180° apart) and 4 Ca at 2.75 Å. The shortest Ca–Ti distance is 3.37 Å, Ca–Ca 3.89 Å and Ti–Ti 3.89 Å.", "Formation energy: −3.312 eV per atom, from fcc Ca (space group Fm-3m), hcp Ti (space group P6_3/mmc) and O₂ molecules.", "Magnetism: no moments survive from a start with parallel spins.", "Band gap (rVV10): 1.86 eV, indirect, from R to Γ. The least direct gap is 2.33 eV, at Γ."], "on_the_method": {"caveats": ["At room temperature the crystal is orthorhombic, so a measurement may be of that form and not of this one."]}}, "run_times": {"this_calculation": ["VASP, rVV10 single point, 2 runs (5 atoms): 23 s (5×5×5 k-mesh, spin-polarised, light settings) and 31 s (500 k-points) on 16 vCPUs (Intel Xeon).", "The learned potential PET-OMat, finite-difference Hessian to precondition DFT's relaxation (5 atoms): 8 s on 4 vCPUs (AMD EPYC).", "VASP, rVV10 relaxation (5 atoms, 5×5×5 k-mesh, 3 steps): 36 s on 16 vCPUs (AMD EPYC).", "VASP, rVV10 single point with band energies (5 atoms, 128 k-points, bands at 49 k-points): 29 s on 16 vCPUs (AMD EPYC).", "Together these used 32 vCPU-minutes."]}}